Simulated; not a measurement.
{"formula": "Sc4AlGe7", "space_group": "I-4m2", "property": "electric field gradients and quadrupole couplings", "method": {"name": "r²SCAN", "program": "dft", "known_error": "In our tests on 74 crystals, 83 quadrupole couplings of various elements lay typically 10% from the measured ones, and within 25% four times in five, though small ones can be far off."}, "notes": ["The gradients are for atoms at rest. Vzz is the tensor's principal value of largest size. A coupling is the size of eQVzz/h, for the isotope's tabulated quadrupole moment Q (Stone, IAEA, INDC(NDS)-0833, 2021). A site's number counts its element's sites in the structure's order."], "caution": "Some of these results are doubtful; see the notes after them.", "structure": {"cell": {"a": 3.838, "c": 29.854}, "sites": [["Sc", "4e", 0, 0, 0.1761], ["Sc", "4f", 0, 0.5, 0.0756], ["Al", "2a", 0, 0, 0], ["Ge", "2b", 0, 0, 0.5], ["Ge", "2c", 0, 0.5, 0.25], ["Ge", "2d", 0, 0.5, 0.75], ["Ge", "4e", 0, 0, 0.3497], ["Ge", "4f", 0, 0.5, 0.592]], "relaxed_in": "r²SCAN", "starting_structure": "a calculated one, made by putting other elements into a structure from the Materials Project or the Crystallography Open Database and relaxing it with the learned potential PET-OMat"}, "values": {"sites": {"Sc1": {"Vzz_1e21_V_per_m2": 0.39, "asymmetry": 0.43, "isotope": "45Sc", "quadrupole_coupling_size_MHz": 2.09, "highest_NQR_line_MHz": 0.439}, "Sc2": {"Vzz_1e21_V_per_m2": -0.6, "asymmetry": 0.36, "isotope": "45Sc", "quadrupole_coupling_size_MHz": 3.18, "highest_NQR_line_MHz": 0.673}, "Al": {"Vzz_1e21_V_per_m2": -0.24, "asymmetry": 0.0, "Vzz_axis": "along c", "isotope": "27Al", "quadrupole_coupling_size_MHz": 0.867, "highest_NQR_line_MHz": 0.26}, "Ge1": {"Vzz_1e21_V_per_m2": -1.38, "asymmetry": 0.0, "isotope": "73Ge", "quadrupole_coupling_size_MHz": 6.55, "highest_NQR_line_MHz": 1.09}, "Ge2": {"Vzz_1e21_V_per_m2": -13.7, "asymmetry": 0.0, "isotope": "73Ge", "quadrupole_coupling_size_MHz": 64.8, "highest_NQR_line_MHz": 10.8}, "Ge3": {"Vzz_1e21_V_per_m2": -10.9, "asymmetry": 0.0, "isotope": "73Ge", "quadrupole_coupling_size_MHz": 51.7, "highest_NQR_line_MHz": 8.61}, "Ge4": {"Vzz_1e21_V_per_m2": -11.0, "asymmetry": 0.81, "isotope": "73Ge", "quadrupole_coupling_size_MHz": 52.3, "highest_NQR_line_MHz": 8.23}, "Ge5": {"Vzz_1e21_V_per_m2": 12.7, "asymmetry": 0.72, "isotope": "73Ge", "quadrupole_coupling_size_MHz": 60.3, "highest_NQR_line_MHz": 9.61}}}, "ground_state": {"method": "r²SCAN", "program": "dft", "energy_above_hull_meV_per_atom": 45, "magnetic_order": "none"}, "notes_on_the_results": {"notes": ["By Löwdin's projections, Al's p orbital along the axis of Vzz holds 0.75 electrons, and the two across it 0.64 each on average. These counts move charge from anions to cations, so they compare only between sites with like neighbours, and to about 0.03 electron. In our tests an imbalance of under 0.2 electron followed the gradient poorly.", "At Sc1, Sc2, Ge1, Ge2, Ge3, Ge4 and Ge5, a coarser mesh of k-points may change the gradient by up to a quarter, or by 0.04 × 10²¹ V/m² where it is small.", "Where the asymmetry is near 1, Vzz's sign and axis say little."]}, "run_times": {"this_property": ["r²SCAN single point with electric field gradients (12 atoms, 1,152 k-points): 21 s on 16 vCPUs (AMD EPYC).", "r²SCAN single point with electric field gradients (12 atoms, 400 k-points): 32 s on 4 vCPUs (AMD EPYC).", "r²SCAN single point (12 atoms, 400 k-points): 42 s on 4 vCPUs (AMD EPYC).", "Together these used 11 vCPU-minutes."]}}